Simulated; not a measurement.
{"formula": "RbMnPaS3", "space_group": "Cmcm", "property": "electric field gradients and quadrupole couplings", "method": {"name": "r²SCAN+rVV10", "program": "dft", "known_error": "In our tests on 74 crystals, none a known magnet or with a U, 83 quadrupole couplings lay typically 10% from the measured ones, but small ones can be far off, and in four salts with nearly degenerate d orbitals Fe's Mössbauer splittings were mostly 1.6 to 3 times too large."}, "notes": ["The gradients are for atoms at rest. Vzz is the tensor's principal value of largest size. A coupling is the size of eQVzz/h, for the isotope's tabulated quadrupole moment Q (Stone, IAEA, INDC(NDS)-0833, 2021). A site's number counts its element's sites in the structure's order.", "Spin–orbit coupling is left out, which can move the gradients at and beside Pa. In our tests it moved some heavy elements' by next to nothing, and Bi's in Bi₂Se₃ by over half.", "The gradients are those of the magnetic state, whose order, uneven filling of the orbitals or slight distortion can give a site a gradient or an asymmetry that the structure's symmetry forbids. Where it makes a site's atoms differ, the largest is given. An NQR line leaves out the hyperfine field of that order, which would split it.", "The remaining notes are on the crystal's structure and ground state.", "Few compounds of Pa have been made, so a missing competing phase is likelier than usual.", "A partly filled 5f shell has several states in r²SCAN, and a calculation can end in one that is up to 0.1 eV per atom above the lowest, with another gap and another ranking of the magnetic orders.", "r²SCAN puts the filled 5f levels of protactinium too high and the empty ones too low, which can close a gap, and then makes its magnetic order unreliable.", "r²SCAN+rVV10 can give a metal moments that are too large, or that the real one lacks, and can choose the wrong order."], "caution": "Some of these results are doubtful; see the notes after them.", "values": {"sites": {"Rb": {"Vzz_1e21_V_per_m2": 2.31, "asymmetry": 0.28, "isotope": "87Rb", "quadrupole_coupling_size_MHz": 7.44, "highest_NQR_line_MHz": 3.77}, "Mn": {"Vzz_1e21_V_per_m2": -5.76, "asymmetry": 0.81, "Vzz_axis": "along c", "isotope": "55Mn", "quadrupole_coupling_size_MHz": 46.0, "highest_NQR_line_MHz": 12.6}, "Pa": {"Vzz_1e21_V_per_m2": null}, "S1": {"Vzz_1e21_V_per_m2": -3.65, "asymmetry": 0.9, "isotope": "33S", "quadrupole_coupling_size_MHz": 6.13, "highest_NQR_line_MHz": 3.45}, "S2": {"Vzz_1e21_V_per_m2": 2.71, "asymmetry": 0.24, "isotope": "33S", "quadrupole_coupling_size_MHz": 4.54, "highest_NQR_line_MHz": 2.29}}}, "structure": {"cell": {"a": 4.055, "b": 14.394, "c": 10.418}, "sites": [["Rb", "4c", 0, 0.2628, 0.25], ["Mn", "4c", 0, 0.5355, 0.25], ["Pa", "4a", 0, 0, 0], ["S", "4c", 0, 0.9458, 0.25], ["S", "8f", 0, 0.3766, 0.5582]], "relaxed_in": "r²SCAN+rVV10", "starting_structure": "a calculated one from the Alexandria database"}, "ground_state": {"method": "r²SCAN+rVV10", "program": "dft", "energy_above_hull_meV_per_atom": 15, "magnetic_order": "ferrimagnetic", "kind_of_order_is_decided_in_this_method": false}, "notes_on_the_results": {"notes": ["In 10²¹ V/m², Vzz comes out as +17.8 (asymmetry 0.45) at Pa. That isn't given as a value, since the f shell may be partly filled, and this calculation can't be relied on for which of its orbitals are filled.", "By Löwdin's projections, Mn's d orbitals hold 5.62 electrons, and dxy + dx²−y² − (dxz + dyz)/2 − dz² is −0.20, with z along the axis of Vzz. These counts move charge from anions to cations, so they compare only between sites with like neighbours, and to about 0.03 electron. A positive imbalance makes Vzz more positive, but uneven p orbitals, which aren't counted, often outweigh it.", "At Rb, S1 and S2, a coarser mesh of k-points may change the gradient by up to a quarter, or by 0.04 × 10²¹ V/m² where it is small.", "Where the asymmetry is near 1, Vzz's sign and axis say little.", "The remaining notes are on the crystal's structure and ground state.", "The ground state's moments on protactinium are the spins alone, without the orbital moments that spin–orbit coupling brings. The real moments on protactinium, and their order, may be quite different, or they may vanish.", "The magnetic order is undecided, since the lowest states are too close to rank with confidence.", "The ground state's bands, in r²SCAN+rVV10, touch or overlap only slightly, and that functional can close a real gap.", "Spin–orbit coupling takes the ground state's density of states at the Fermi level from 0.11 to 0.19 per eV per atom."]}, "run_times": {"this_property": ["r²SCAN+rVV10 single point with electric field gradients, 2 runs (12 atoms, spin-polarised): 41 s (288 k-points) and 70 s (648 k-points) on 16 vCPUs (AMD EPYC).", "r²SCAN+rVV10 single point (12 atoms, 288 k-points, spin-polarised): 41 s on 16 vCPUs (AMD EPYC).", "Together these used 41 vCPU-minutes."]}}